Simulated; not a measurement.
{"formula": "Ba(SCN)2", "space_group": "C2/c", "property": "electronic permittivity and Born charges", "method": {"name": "HSE06 perturbation theory, with the ions held, on the structure from r²SCAN", "program": "dft", "known_error": "In our tests of HSE06 on 19 crystals without moments, the electronic permittivity was typically 2% from the measured one, and at worst 35% too low."}, "notes": ["Those differ slightly, which adds to the error of any difference between the runs, and can by itself fail a check.", "The indices and the reflectance, at normal incidence, hold well below the gap and above the vibrations, and the polarisability is by Clausius and Mossotti's relation. A single permittivity is a mean over directions, and the single index and the reflectance follow from the mean electronic permittivity. The principal indices are listed lowest first, and the birefringence is their spread.", "Tensors have x along a and y in the plane of a and b, and a Born tensor is that of the atom at its site's listed position, with a row for each direction of the field.", "The structure's stability wasn't tested in HSE06.", "The remaining notes are on the crystal's structure and ground state.", "The gap in r²SCAN is typically 20 to 30% too narrow, by our tests."], "caution": "Some of these results are doubtful; see the notes after them.", "structure": {"cell": {"a": 10.443, "b": 6.86, "c": 8.541, "beta": 89.56}, "sites": [["Ba", "4e", 0, 0.1036, 0.25], ["C", "8f", 0.1204, 0.356, 0.6073], ["N", "8f", 0.0626, 0.2223, 0.5578], ["S", "8f", 0.2011, 0.4617, 0.1777]], "relaxed_in": "r²SCAN", "starting_structure": "a calculated one from the Materials Project"}, "values": {"electronic_permittivity": 3.07, "refractive_index": 1.75, "principal_refractive_indices": [1.584, 1.794, 1.869], "birefringence": 0.285, "reflectance_below_the_gap": 0.075, "electronic_polarisability_Å3_per_formula_unit": 14.9, "electronic_permittivity_tensor": [[3.04, 0, 0.31], [0, 3.49, 0], [0.31, 0, 2.69]], "born_charges_e": [{"site": "Ba", "mean": 2.85, "tensor": [[2.77, 0, 0.23], [0, 3.14, 0], [0.21, 0, 2.63]]}, {"site": "C", "mean": 0.97, "tensor": [[0.74, 1.19, 0.58], [1.23, 1.75, 0.88], [0.59, 0.88, 0.43]]}, {"site": "N", "mean": -1.48, "tensor": [[-1.11, -0.89, -0.4], [-0.87, -2.06, -0.34], [-0.42, -0.51, -1.27]]}, {"site": "S", "mean": -0.92, "tensor": [[-1.02, 0.24, -0.3], [0.26, -1.26, 0.41], [-0.28, 0.4, -0.48]]}]}, "ground_state": {"method": "r²SCAN", "program": "dft", "energy_above_hull_meV_per_atom": 135, "magnetic_order": "none"}, "notes_on_the_results": {"notes": ["The field's k-mesh was a little too coarse. So HSE06's response is corrected by two thirds of the change that r²SCAN shows from that mesh to a converged one, since HSE06's electronic permittivity changed by about that share in our tests. Uncorrected, the mean electronic permittivity is 3.06."]}, "run_times": {"this_property": ["HSE06 single point (14 atoms, 16 k-points): 12 s on 16 vCPUs (AMD EPYC).", "HSE06 DFPT permittivity and Born charges with their ground state (14 atoms, 16 k-points): 12 min on 16 vCPUs (AMD EPYC).", "r²SCAN DFPT permittivity and Born charges with their ground state (14 atoms, 16 k-points): 32 s on 16 vCPUs (AMD EPYC).", "r²SCAN DFPT permittivity and Born charges with their ground state (14 atoms, 36 k-points, further k-points of its own for the field's response): 9 s on 16 vCPUs (AMD EPYC).", "Together these used 3.5 vCPU-hours."]}}